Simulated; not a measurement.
{"material": "amorphous Ge₀.₈B₀.₂O₁.₉ on 4H-SiC", "family": "amorphous insulators on GaN and silicon carbide", "design": {"channel": "4H-SiC", "host": "Ge", "guest": "B", "share": 0.2, "nitrogen": 0}, "what": "one cell of amorphous Ge₀.₈B₀.₂O₁.₉", "formula": "B8Ge32O76", "method": "Quenched from the melt with the learned potential PET-MAD, which also gave the vibrations, and relaxed with its cell in r²SCAN (our DFT code). The gap with vibrations is from one snapshot, so its difference from the gap at rest is noisy. A gap is at Γ. It passes over one filled level for every 20 anions, and up to as many empty ones that are spread over fewer than ten atoms. The optical permittivity is from r²SCAN in VASP.", "check_against_measurements": {"summary": "Barriers for holes were compared with 18 photoemission values from three groups, mostly of simple oxides on GaN. A change of insulator within one group's values was 0.63 eV off, against 1.03 eV for predicting no change, but among the metal oxides alone it was hardly better than predicting no change. Barriers for electrons failed the same check (1.6 eV off, no better than no change), and oxynitrides, the interface's own dipole and the other properties are unchecked.", "properties": {"barrier for holes": {"bar": "missed, with an error in a change of 0.63 eV, where 0.5 was allowed and predicting no change gives 1.03", "least_change_taken_as_resolved": "0.65 eV"}}, "failed": {"barrier for electrons": "an error in a change of 1.63 eV, against a bar of 0.50 and 1.60 for predicting no change"}}, "known_limit": "Against 12 measured cases on GaN and SiC, ten of this method's conduction edges were within about 0.8 eV, as often high as low. MgO's was about 3 eV too low, and that of an oxide of Al and Ti 1.5 eV too high. So a change in the barrier for electrons between insulators was no better than predicting none.", "caveats": ["By our own rule, a cell is partly crystallised if its cations' strongest Bragg peak is over half a perfect crystal's. Glassy ones have 0.15 to 0.4 of it, and some lie between.", "The hybrid's gaps of these glasses can miss those of real films by about 2 eV either way. Silica's is 9.9 eV against a measured 8.9 (Afanas'ev and Stesmans, 2000), and MgO's barriers on GaN are 2.3 eV for holes and 0.1 for electrons, against a measured 1.2 and 2.8 (Supardan and colleagues, 2019)."], "quench_ps": 14.1, "partly_crystallised": false, "density_g_cm3": 3.452, "optical_permittivity_zz": 2.508, "gap_ev": {"r2scan": 4.159, "hse06": 5.413, "dielectric_dependent_pbe0": 7.799, "dielectric_dependent_pbe0_with_vibrations": 7.369}, "cations": {"B": {"anions_around": 3.0, "median_bond_angstrom": 1.37}, "Ge": {"anions_around": 4.0, "median_bond_angstrom": 1.749}}, "largest_force_left_ev_angstrom": 0.02, "structure_from_learned_potential": {"lattice_angstrom": [[12.111, 0.0, 0.0], [0.0, 12.111, 0.0], [0.0, 0.0, 12.111]], "sites_fractional": [["B", 0.9688, 0.4518, 0.6138], ["O", 0.2368, 0.8869, 0.8531], ["O", 0.6439, 0.1644, 0.6499], ["O", 0.2905, 0.1394, 0.1693], ["O", 0.4996, 0.3683, 0.5882], ["O", 0.3099, 0.6865, 0.9355], ["Ge", 0.0287, 0.0585, 0.0138], ["B", 0.667, 0.0848, 0.891], ["O", 0.2958, 0.517, 0.3903], ["Ge", 0.5646, 0.0153, 0.3916], ["O", 0.459, 0.1323, 0.594], ["O", 0.2714, 0.3869, 0.5436], ["Ge", 0.2748, 0.2588, 0.0915], ["Ge", 0.3533, 0.6298, 0.6566], ["O", 0.1112, 0.731, 0.0478], ["O", 0.7957, 0.2624, 0.0357], ["O", 0.5038, 0.4304, 0.2326], ["Ge", 0.9518, 0.1306, 0.2578], ["O", 0.8711, 0.8363, 0.4426], ["O", 0.3199, 0.7601, 0.4101], ["Ge", 0.1043, 0.4451, 0.089], ["B", 0.237, 0.439, 0.4481], ["O", 0.4039, 0.3051, 0.0523], ["O", 0.2712, 0.9202, 0.242], ["B", 0.6725, 0.2253, 0.7399], ["Ge", 0.7381, 0.2543, 0.1661], ["O", 0.9064, 0.4314, 0.3681], ["O", 0.9708, 0.1442, 0.9161], ["O", 0.6894, 0.9574, 0.345], ["O", 0.9097, 0.3445, 0.8354], ["O", 0.9339, 0.9238, 0.6563], ["O", 0.6815, 0.3371, 0.7316], ["O", 0.2097, 0.2498, 0.9624], ["O", 0.9347, 0.9937, 0.2992], ["Ge", 0.763, 0.423, 0.378], ["Ge", 0.6742, 0.5333, 0.0237], ["O", 0.6552, 0.5983, 0.1513], ["O", 0.0473, 0.5416, 0.1787], ["O", 0.8694, 0.5035, 0.5956], ["Ge", 0.0923, 0.6359, 0.6816], ["Ge", 0.0117, 0.3471, 0.4221], ["O", 0.345, 0.2813, 0.7496], ["Ge", 0.3263, 0.0502, 0.2757], ["O", 0.2722, 0.0758, 0.8229], ["O", 0.3636, 0.5054, 0.7294], ["O", 0.7768, 0.7357, 0.6172], ["Ge", 0.9446, 0.057, 0.5984], ["B", 0.2219, 0.9943, 0.8842], ["O", 0.8766, 0.6947, 0.0163], ["O", 0.5694, 0.0369, 0.8663], ["B", 0.5047, 0.9535, 0.8303], ["Ge", 0.8268, 0.9639, 0.3921], ["Ge", 0.2398, 0.2178, 0.8243], ["Ge", 0.8771, 0.364, 0.9756], ["O", 0.6998, 0.1783, 0.8385], ["Ge", 0.3517, 0.7995, 0.8562], ["O", 0.8102, 0.159, 0.2431], ["O", 0.6601, 0.6409, 0.9283], ["Ge", 0.1695, 0.6515, 0.943], ["Ge", 0.8028, 0.9227, 0.9892], ["Ge", 0.8981, 0.8058, 0.5802], ["O", 0.9861, 0.3499, 0.5649], ["Ge", 0.5229, 0.3471, 0.1159], ["O", 0.6052, 0.1357, 0.4619], ["O", 0.0526, 0.4971, 0.6738], ["O", 0.1165, 0.2455, 0.7544], ["O", 0.0117, 0.2179, 0.3567], ["O", 0.7123, 0.3544, 0.4953], ["O", 0.5844, 0.4233, 0.0087], ["O", 0.9066, 0.1558, 0.6951], ["O", 0.4835, 0.6431, 0.3086], ["O", 0.4394, 0.6183, 0.5418], ["O", 0.1612, 0.5103, 0.9724], ["O", 0.9982, 0.3564, 0.0526], ["O", 0.7749, 0.8392, 0.1056], ["O", 0.0813, 0.0855, 0.5577], ["Ge", 0.5829, 0.5487, 0.266], ["O", 0.7324, 0.3771, 0.2425], ["O", 0.1025, 0.6811, 0.8177], ["Ge", 0.4255, 0.9918, 0.6008], ["Ge", 0.7868, 0.6003, 0.6646], ["O", 0.4715, 0.0428, 0.2837], ["O", 0.4943, 0.9305, 0.4879], ["O", 0.8478, 0.618, 0.7951], ["O", 0.8434, 0.0656, 0.4957], ["O", 0.7778, 0.8408, 0.8705], ["O", 0.3931, 0.7445, 0.73], ["O", 0.2662, 0.0947, 0.4013], ["O", 0.5981, 0.2264, 0.1459], ["O", 0.2835, 0.9722, 0.6], ["O", 0.4822, 0.94, 0.721], ["O", 0.6555, 0.5437, 0.6476], ["O", 0.2001, 0.3621, 0.1592], ["O", 0.0044, 0.7112, 0.5972], ["Ge", 0.1906, 0.0148, 0.4972], ["Ge", 0.3692, 0.3836, 0.6505], ["O", 0.1384, 0.4103, 0.3998], ["O", 0.7332, 0.0454, 0.9748], ["O", 0.1352, 0.8984, 0.4327], ["O", 0.9241, 0.7459, 0.1967], ["Ge", 0.981, 0.2237, 0.7977], ["O", 0.8094, 0.4887, 0.9963], ["Ge", 0.6383, 0.4047, 0.6105], ["Ge", 0.3821, 0.6309, 0.4099], ["Ge", 0.0531, 0.685, 0.1721], ["B", 0.5688, 0.1494, 0.5682], ["O", 0.1602, 0.0169, 0.9762], ["O", 0.9437, 0.9433, 0.0155], ["O", 0.0372, 0.1267, 0.1415], ["O", 0.4612, 0.8802, 0.9057], ["B", 0.8562, 0.7591, 0.1081], ["O", 0.2171, 0.646, 0.6105], ["O", 0.1384, 0.7206, 0.2807], ["Ge", 0.2155, 0.8251, 0.3369], ["Ge", 0.7901, 0.6988, 0.8991], ["O", 0.6795, 0.5417, 0.3746]]}, "structure_after_r2scan": {"lattice_angstrom": [[11.809, 0.123, 0.111], [0.123, 12.383, -0.043], [0.111, -0.043, 11.933]], "sites_fractional": [["B", 0.978, 0.4622, 0.6101], ["O", 0.2529, 0.8851, 0.8443], ["O", 0.6542, 0.1736, 0.6423], ["O", 0.2845, 0.1338, 0.1646], ["O", 0.5029, 0.3674, 0.5874], ["O", 0.3144, 0.7001, 0.957], ["Ge", 0.0261, 0.0577, 0.0065], ["B", 0.6653, 0.0817, 0.8814], ["O", 0.2881, 0.5238, 0.4038], ["Ge", 0.5651, 0.0148, 0.3853], ["O", 0.4658, 0.1238, 0.6082], ["O", 0.272, 0.3809, 0.5452], ["Ge", 0.2676, 0.2537, 0.0914], ["Ge", 0.3659, 0.6253, 0.6696], ["O", 0.1024, 0.7339, 0.059], ["O", 0.8037, 0.2639, 0.0324], ["O", 0.4966, 0.4306, 0.231], ["Ge", 0.9524, 0.1313, 0.2558], ["O", 0.8786, 0.8391, 0.4418], ["O", 0.3159, 0.7617, 0.4173], ["Ge", 0.1066, 0.4518, 0.0963], ["B", 0.2383, 0.4357, 0.451], ["O", 0.3982, 0.3011, 0.0485], ["O", 0.2714, 0.9171, 0.2427], ["B", 0.6759, 0.2277, 0.7394], ["Ge", 0.7382, 0.2559, 0.1628], ["O", 0.9121, 0.4261, 0.3612], ["O", 0.967, 0.1346, 0.9024], ["O", 0.6922, 0.9538, 0.3369], ["O", 0.9157, 0.3443, 0.8311], ["O", 0.9187, 0.9302, 0.6594], ["O", 0.6838, 0.3376, 0.736], ["O", 0.2016, 0.2401, 0.9619], ["O", 0.9404, 0.9952, 0.2916], ["Ge", 0.7653, 0.422, 0.3745], ["Ge", 0.6658, 0.5341, 0.0168], ["O", 0.6499, 0.5953, 0.1486], ["O", 0.0459, 0.5452, 0.1904], ["O", 0.8775, 0.5147, 0.5871], ["Ge", 0.0961, 0.6439, 0.6912], ["Ge", 0.0167, 0.3431, 0.4208], ["O", 0.3495, 0.2795, 0.754], ["Ge", 0.3244, 0.0464, 0.271], ["O", 0.2825, 0.0723, 0.8216], ["O", 0.3616, 0.4991, 0.734], ["O", 0.7727, 0.7373, 0.6124], ["Ge", 0.9334, 0.0583, 0.597], ["B", 0.2303, 0.9895, 0.8781], ["O", 0.8657, 0.6935, 0.0211], ["O", 0.5813, 0.0292, 0.8296], ["B", 0.5124, 0.944, 0.8208], ["Ge", 0.8308, 0.9613, 0.386], ["Ge", 0.2426, 0.2102, 0.8229], ["Ge", 0.8786, 0.3683, 0.9719], ["O", 0.6961, 0.1792, 0.8399], ["Ge", 0.3683, 0.7973, 0.8655], ["O", 0.8072, 0.1609, 0.2433], ["O", 0.6512, 0.6425, 0.9239], ["Ge", 0.174, 0.6575, 0.9564], ["Ge", 0.7954, 0.9235, 0.9903], ["Ge", 0.896, 0.8105, 0.5833], ["O", 0.9953, 0.3589, 0.5665], ["Ge", 0.5166, 0.3497, 0.1108], ["O", 0.6024, 0.1324, 0.4577], ["O", 0.0623, 0.5079, 0.6704], ["O", 0.1205, 0.2356, 0.7465], ["O", 0.013, 0.2142, 0.3577], ["O", 0.7209, 0.3541, 0.4953], ["O", 0.5755, 0.4266, 0.0018], ["O", 0.8964, 0.1637, 0.6879], ["O", 0.4756, 0.6395, 0.3086], ["O", 0.4463, 0.619, 0.5458], ["O", 0.1778, 0.5193, 0.9879], ["O", 0.0011, 0.3695, 0.049], ["O", 0.7651, 0.8435, 0.1082], ["O", 0.0737, 0.0877, 0.5598], ["Ge", 0.5775, 0.5449, 0.265], ["O", 0.7326, 0.3777, 0.238], ["O", 0.0996, 0.6789, 0.8326], ["Ge", 0.4254, 0.9892, 0.6014], ["Ge", 0.7865, 0.6048, 0.6604], ["O", 0.4731, 0.042, 0.275], ["O", 0.4935, 0.9321, 0.482], ["O", 0.8488, 0.625, 0.7916], ["O", 0.8367, 0.0642, 0.4888], ["O", 0.7738, 0.8404, 0.8714], ["O", 0.4256, 0.7178, 0.7571], ["O", 0.2641, 0.0938, 0.399], ["O", 0.5959, 0.2317, 0.14], ["O", 0.2797, 0.9771, 0.6006], ["O", 0.4691, 0.9191, 0.7184], ["O", 0.657, 0.5407, 0.6495], ["O", 0.1959, 0.3585, 0.1632], ["O", 0.0098, 0.7234, 0.6076], ["Ge", 0.1865, 0.0178, 0.497], ["Ge", 0.3694, 0.3803, 0.6538], ["O", 0.1471, 0.3989, 0.393], ["O", 0.7191, 0.0427, 0.9748], ["O", 0.129, 0.904, 0.4355], ["O", 0.9085, 0.744, 0.2052], ["Ge", 0.9802, 0.2216, 0.79], ["O", 0.8044, 0.4894, 0.9863], ["Ge", 0.643, 0.4037, 0.6129], ["Ge", 0.3774, 0.6332, 0.4184], ["Ge", 0.0437, 0.6858, 0.1837], ["B", 0.5736, 0.146, 0.569], ["O", 0.1589, 0.0067, 0.9684], ["O", 0.9376, 0.9476, 0.0171], ["O", 0.035, 0.1315, 0.1325], ["O", 0.4795, 0.8802, 0.9093], ["B", 0.844, 0.7598, 0.1128], ["O", 0.2289, 0.6634, 0.6302], ["O", 0.129, 0.725, 0.292], ["Ge", 0.212, 0.8269, 0.3406], ["Ge", 0.784, 0.7012, 0.8992], ["O", 0.6761, 0.5371, 0.3743]]}, "run_times": ["r²SCAN and HSE06 on the channel's crystal in our DFT code (8 atoms): 8 s on 16 vCPUs (Intel Xeon).", "melt, quench and vibrations of the glass with PET-MAD, 6 runs (116 atoms): 2,607 to 2,742 s each on 4 vCPUs (AMD EPYC).", "r²SCAN relaxation of the glass in our DFT code, 6 runs (116 atoms): 144 to 982 s each on 16 vCPUs (AMD EPYC, Intel Xeon).", "levels of the glass in our DFT code, once with HSE06 and twice with dielectric-dependent PBE0, 6 runs (116 atoms): 396 to 903 s each on 16 vCPUs (AMD EPYC, Intel Xeon).", "melt and quench of the insulator on the channel with PET-MAD, 10 runs (296 atoms): 1,348 to 2,479 s each on 16 vCPUs (AMD EPYC).", "r²SCAN relaxation of the stack in our DFT code, 10 runs (392 atoms): 309 to 595 s each on 16 vCPUs (AMD EPYC, Intel Xeon)."]}